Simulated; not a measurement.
{"formula": "SrUBr6", "space_group": "C2/c", "property": "magnetic ground state among collinear orders", "method": {"name": "r²SCAN+rVV10", "program": "dft", "known_error": "On compounds of Ce, Yb and the actinides in our tests, it told rightly whether a magnet has a net moment or is an antiferromagnet in 29 of 41, and gave moments to 30 of 43 that have no magnetic order. Its competing phases and elements may have used any of our builds. Put on one zero, their energies agreed within 0.13 meV per atom in nine of ten, but about one magnetic run in fifty ended in another state."}, "notes": ["The moments are spins alone, and a site's is that within a sphere whose radius is about 0.4 of its atom's shortest bond.", "The values with spin–orbit coupling rest on a further run, with no atom moved and the spins started along c. All the others leave it out. A small change in an actinide's spin doesn't show that the coupling matters little.", "A partly filled 5f shell has several states in r²SCAN, and a calculation can end in one that is up to 0.1 eV per atom above the lowest, with another gap and another ranking of the magnetic orders.", "The moments on uranium are the spins alone, without the orbital moment, which opposes the spin and is usually as large or larger. The real moments on uranium, and their order, may be quite different, or they may vanish.", "r²SCAN puts the filled 5f levels of uranium too high and the empty ones too low, so the real gap may be much wider than r²SCAN's, as it was by 1.5 to 2 eV in our tests of three dioxides.", "With spin–orbit coupling a gap in r²SCAN+rVV10 is usually too narrow, so it needn't be nearer the real one than the gap without."], "caution": "Some of these results are doubtful; see the notes after them.", "values": {"magnetic_order": "ferromagnetic", "kind_of_order_is_decided_in_this_method": false, "net_moment_μB_per_formula_unit": 2.0, "magnetisation_T": 0.077, "site_moments_μB": {"U": 1.93}, "with_spin_orbit": {"sizes_of_spin_moments_μB": {"U": 1.82}, "net_spin_moment_μB_per_formula_unit": 1.9}, "without_it_on_the_same_k_points": {"sizes_of_spin_moments_μB": {"U": 1.93}, "net_spin_moment_μB_per_formula_unit": 2.0}, "list_of_orders": [{"order": "spins opposed in half of the U–U pairs at 6.70 Å and none at 7.41 Å", "energy_meV_per_magnetic_atom": -17.2}, {"order": "spins opposed in none of the U–U pairs at 6.70 Å and half at 7.41 Å", "energy_meV_per_magnetic_atom": -17.2}, {"order": "spins opposed in all of the U–U pairs at 6.70 Å and none at 7.41 Å", "energy_meV_per_magnetic_atom": -17.1}, {"order": "parallel spins", "energy_meV_per_magnetic_atom": 0}]}, "structure": {"cell": {"a": 7.634, "b": 12.697, "c": 12.715, "beta": 101.81}, "sites": [["Sr", "4e", 0, 0.0775, 0.25], ["U", "4e", 0, 0.4172, 0.25], ["Br", "8f", 0.107, 0.2625, 0.1225], ["Br", "8f", 0.1136, 0.4259, 0.6278], ["Br", "8f", 0.1533, 0.0839, 0.6195]], "relaxed_in": "r²SCAN+rVV10", "starting_structure": "a guess, made by putting other elements into another crystal's structure, and relaxing or resizing it with learned potentials"}, "ground_state": {"method": "r²SCAN+rVV10", "program": "dft", "energy_above_hull_meV_per_atom": 38}, "notes_on_the_results": {"notes": ["By their coarse meshes of k-points, the list's energies can be several meV off.", "The magnetic order is undecided, since the states that were compared may fill their orbitals differently. The values are for the one that ends lowest.", "This is the lowest state found from 15 collinear starts. The list's distances and energies, per U, are from rougher runs with fewer k-points, on the structure relaxed from parallel spins. With the two compared states relaxed and with the full k-points, the best other state (spins opposed in all of the pairs at 6.70 Å and none at 7.41 Å) lies 10.6 meV per U higher. The list leaves out further states, from +0.1 up.", "The rougher runs and the final ones disagree by far more than their k-points explain, so they probably reached different fillings of the orbitals. So the differences from parallel spins in the list aren't couplings of the spins, and the order is in doubt."]}}